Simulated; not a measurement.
{"property": "capture of carriers at a defect's level", "host": "Hf₀.₅Zr₀.₅O₂ in hafnia's polar orthorhombic form, with Hf and Zr in alternate (001) planes", "formula": "HfZrO4", "space_group": "Pc", "defect": "Ta on a site of Hf next to an interstitial H", "symbol": "Ta_Hf–H_i", "level": "(-1/-2)", "method": "Every value is calculated by DFT, and not measured, in our plane-wave PAW DFT code. Each is under its method's name: the screened hybrid HSE06; DD-r²SCAN, which is r²SCAN with a share of 1/ε∞ = 0.205 of unscreened exact exchange; the middle-range hybrid HISS; or plain r²SCAN, whose gap is too narrow. The cell has 144 sites, on r²SCAN's lattice, with one mean-value k-point and smooth cutoffs centred on 510 eV (HSE06 and HISS) and 540 eV (DD-r²SCAN and r²SCAN). Each charge's start came from a search of many sites, shapes and spins in r²SCAN and HSE06, on an earlier build. HSE06 relaxed those starts. To find two states that a downhill path joins, one charge's structure is then given the other charge and relaxed. Each method relaxed both states at those spins, and followed each along the line through the minima, with closed shells kept unpolarised. Lower electronic states were searched for at both minima's structures, and not at the other points. The points take a looser SCF tolerance than the default, which moved a test's energy by under 0.2 meV. Where the carrier leaves its orbital on the defect, the difference of the two curves is extended as a straight line. Levels have Kumagai and Oba's correction (Phys. Rev. B 89, 195205), and count from that method's own band edges. The ions beyond the cell are added, as a second vibration that a point charge displaces, to the relaxation energies, Huang–Rhys factors, light, barriers and cross-sections. Cross-sections follow Alkauskas, Yan and Van de Walle (Phys. Rev. B 90, 075202), on each method's anharmonic curves. All take HSE06's electron–phonon coupling with the bands within 26 meV of the edge, uncorrected for the cell's charge, and a point charge's Sommerfeld factor at HSE06's harmonic mean mass. That analysis is by our own code. There is no spin–orbit coupling, dispersion term, vibrational entropy or narrowing of the gap by vibrations.", "lab_check": {"result": "This kind missed most of the marks that were set before it was compared with measurements. Only its levels passed. The figures are HSE06's, mostly for Si, Ge and GaN, and no gate oxide or silicon nitride was checked.", "levels": "Passed in HSE06 and DD-r²SCAN, and missed in the other two. 55 of 57 were found, and missed by 0.13 eV on average (10% of the gap), and by up to 0.67. DD-r²SCAN's missed by 0.13, HISS's by 0.18 and r²SCAN's by 0.28. Differences within a host missed by 0.14 eV, which is 90% of their mean size, though those over 0.2 eV had the right sign in 93% of pairs. The only three in oxides (Ga₂O₃ and ZnO) were all about 0.4 eV too shallow (34 to 71% of their depth). HSE06's gaps of GaN and AlN are 8% too narrow, and the other hybrids' 5 to 16% too wide. Oxides' gaps may be further off.", "relaxation_energies": "Missed. 20 were too large by 0.17 eV on average (53% of the measured mean), as an offset and not a factor, and the other hybrids' were larger still. In GaN about 0.07 eV of that comes from how the measured ones are defined. Changes within a host were good to 28%, and those over 0.1 eV had the right sign in 96% of pairs. Ten phonon energies were 37% too low, largely as they leave out the ions beyond the cell.", "light": "Missed. All 16 energies were too low, by 0.45 eV on average (17%; DD-r²SCAN's missed by 12% and HISS's by 11%) and by up to 1.3 in ZnO, though changes over 0.2 eV within a host all had the right sign. Ten widths in GaN were within 11% on average, but their order was unreliable.", "cross_sections": "Missed badly. 30 of 44 got a value. The 16 that release under three times their relaxation energy were off by a median factor of 10, and by up to 10⁵. The other 14 were off by a median factor of about 6,000, and by up to 10¹⁰ or more, nearly all too low, as were all 7 at attractive centres.", "barriers": "Missed. The cross-sections' own had a value for only 11, which missed by 0.02 eV on average, or as much as their size. Of the 16 classical barriers on the curves, 8 were under 0.1 eV, and the rest were 0.12 to 2.3 eV. So a high barrier or a small cross-section here doesn't show that the real capture is slow."}, "known_error": "A random sample, of 69 levels of 25 defects, was repeated in HSE06 in a cell about twice as large, at one k-point. In gaps over 2 eV the levels moved by 0.3% of the gap on average, the relaxation energies by 1.5% of their mean and the barriers by 5% of theirs. In narrower gaps those were 1.3%, 7% and 27%, the last mostly in a few cases. Cross-sections typically moved under twofold, but at worst by over 10⁵ (in Ge). By the later, fuller set of those repeats, about one in nine distances between the minima, and one in seven Huang–Rhys factors, moved by 10% or more. Searching 26 crossings in all coordinates changed their barriers by about 20% of their mean, and lowered 5 by over 0.1 eV. In a small cell, VASP's HSE06 repeated 172 sums of the two relaxation energies to 0.3% of their mean in the wider gaps, and to 0.5% in the narrower. In one more it ended in another electronic state, and was 55% higher. A barrier that rests on an extended curve is rough. Searching 61 defects again, with three times the random moves, found a lower state at 7 of their 183 stable charges (4%).", "definitions": "Q is the mass-weighted distance along the straight line from the higher charge's minimum (x = 0) to the lower's (x = 1). A charge's relaxation energy is its energy at the other's structure above its own minimum. Its phonon energy is from the cell's curvature along Q about that minimum, and its Huang–Rhys factor counts the phonons in its relaxation. A barrier on the curves is the least classical energy at which the two states meet, with the carrier at its band's edge. Tunnelling or a crossing off the line can make a real activation energy far lower, and a repulsive centre's field adds to it. Marcus's is (released − λ)²/4λ, for the mean relaxation energy λ, where the two are within twofold. A capture is inverted if it releases more than the final charge's relaxation energy. Light's energies are vertical ones, between the level and that band's edge. They're given where they lie in the gap and both charges keep the carrier on the defect, and don't show that it glows. A width is at half height, for a Gaussian. It takes one vibration along the line for all those in the cell, and so is narrower than they would give wherever soft and stiff ones both take part. A cross-section is for direct capture by many phonons alone, into one final structure, and is the coefficient over √(3kT/m), with the density-of-states mass. It leaves out capture through excited or hydrogen-like states, other vibrations, Auger capture and light, so a real one can be far larger. The carrier is taken to be in its band, though many oxides trap holes by themselves. A host's atom between the sites, with an empty site beside it, has sometimes just swung aside by about 1 Å, with its bonds whole. A small v is a vacancy.", "notes_with_values_in_HSE06_unless_they_name_another_method": ["In this host HSE06 traps a hole with no defect, about 0.35 eV from its band's edge. So a defect binds one only by as much as its level is deeper than that.", "Some of these results are doubtful; see the notes after them."], "band_gap_eV": {"HSE06": 5.62, "DD-r²SCAN": 6.33, "HISS": 6.49, "r²SCAN": 4.47}, "level_above_valence_band_eV": {"HSE06": 5.16, "DD-r²SCAN": 5.63, "HISS": 6.01, "r²SCAN": 4.29}, "distance_between_the_minima_u½Å": {"HSE06": 4.71, "DD-r²SCAN": 4.81, "HISS": 5.26, "r²SCAN": 4.54}, "longest_move_of_an_atom_Å": {"HSE06": 0.27, "DD-r²SCAN": 0.26, "HISS": 0.25, "r²SCAN": 0.27}, "part_of_each_relaxation_energy_from_ions_beyond_the_cell_eV": 0.29, "states": [{"charge": -1, "net_spin_μB": 1, "structure_in_HSE06": "One H lies between the sites, with 1 Ta at 1.83 Å, 1 Zr at 2.03 Å and 5 O at 2.10 to 2.41 Å. One Ta lies 0.35 Å from a 7-fold site of Hf, with 1 H at 1.83 Å and 7 O at 2.01 to 2.75 Å. Those two atoms are 1.83 Å apart. Of the host's other atoms, these have drawn together: Zr–O from 3.23 to 2.43 Å.", "relaxation_energy_eV": {"HSE06": 1.28, "DD-r²SCAN": 1.32, "HISS": 1.36, "r²SCAN": 1.17}, "phonon_energy_meV": {"HSE06": 19, "DD-r²SCAN": 19, "HISS": 17, "r²SCAN": 19}, "Huang_Rhys_factor": {"HSE06": 55.0, "DD-r²SCAN": 57.0, "HISS": 65.0, "r²SCAN": 50.0}}, {"charge": -2, "net_spin_μB": 0, "structure_in_HSE06": "One H lies between the sites, with 1 Ta at 1.82 Å, 1 Zr at 2.05 Å, 1 Hf at 2.15 Å and 5 O at 2.15 to 2.45 Å. One Ta lies 0.51 Å from a 7-fold site of Hf, with 1 H at 1.82 Å and 6 O at 2.00 to 2.32 Å. Those two atoms are 1.82 Å apart. Of the host's other atoms, these have drawn together: Zr–O from 3.23 to 2.41 Å.", "relaxation_is_a_rough_one_from_an_extended_curve_in": "r²SCAN", "relaxation_energy_eV": {"HSE06": 1.05, "DD-r²SCAN": 1.13, "HISS": 1.23, "r²SCAN": 0.9}, "phonon_energy_meV": {"HSE06": 22, "DD-r²SCAN": 22, "HISS": 22, "r²SCAN": 21}, "Huang_Rhys_factor": {"HSE06": 38.0, "DD-r²SCAN": 41.0, "HISS": 47.0, "r²SCAN": 33.0}}], "electron_capture": {"reaction": "Ta_Hf–H_i(-1) + e⁻ → Ta_Hf–H_i(-2)", "centre": "repulsive", "energy_released_eV": {"HSE06": 0.46, "DD-r²SCAN": 0.7, "HISS": 0.49, "r²SCAN": 0.17}, "barrier_on_the_curves_eV": {"DD-r²SCAN": 0.06}, "Marcus's_barrier_eV": {"HSE06": 0.11, "DD-r²SCAN": 0.06, "HISS": 0.13, "r²SCAN": 0.18}, "absorbed_light_that_frees_the_carrier_eV": {"HSE06": 1.74, "DD-r²SCAN": 2.02, "HISS": 1.85, "r²SCAN": 1.34}, "direct_multiphonon_cross_section_at_300_K_cm²": {"HSE06": 3.7e-18, "DD-r²SCAN": 4.2e-17, "HISS": 1.1e-18, "r²SCAN": 1.8e-19}, "its_range_among_the_hybrids_in_decades": 1.6, "in_HSE06": {"coupling_eV_per_u½Å": 0.019, "coupling_taken_at": "Ta_Hf–H_i(-2)", "Sommerfeld_factor_at_300_K": 0.015, "coefficient_at_300_K_cm³_per_s": 3.2e-11, "cross_section_cm²": {"150 K": 1.1e-19, "450 K": 1.7e-17}, "its_activation_energy_near_300_K_eV": 0.11}}, "hole_capture": {"reaction": "Ta_Hf–H_i(-2) + h⁺ → Ta_Hf–H_i(-1)", "centre": "attractive", "energy_released_eV": {"HSE06": 5.16, "DD-r²SCAN": 5.63, "HISS": 6.01, "r²SCAN": 4.29}, "barrier_on_the_curves_eV": {"HSE06": "over 2.5", "DD-r²SCAN": "over 2.5", "HISS": "over 2.5", "r²SCAN": "over 2.5"}, "Marcus's_barrier_eV": {"HSE06": "over 2.5", "DD-r²SCAN": "over 2.5", "HISS": "over 2.5", "r²SCAN": "over 2.5"}, "emitted_light_eV": {"HSE06": 3.88, "DD-r²SCAN": 4.31, "HISS": 4.65, "r²SCAN": 3.13}, "its_width_at_0_K_eV": {"HSE06": 0.49, "DD-r²SCAN": 0.49, "HISS": 0.49, "r²SCAN": 0.48}, "doubts_on_the_cross_section": "In HSE06 the capture releases over three times its relaxation energy, where one vibration gives far too little, and other routes usually take over. An attractive centre often captures much faster through its hydrogen-like states.", "direct_multiphonon_cross_section_at_300_K_cm²": {"HSE06": "under 1e-24", "DD-r²SCAN": "under 1e-24", "HISS": "under 1e-24", "r²SCAN": "under 1e-24"}, "in_HSE06": {"coupling_eV_per_u½Å": 0.017, "coupling_taken_at": "Ta_Hf–H_i(-2)", "Sommerfeld_factor_at_300_K": 18.0}}, "agreement_between_methods": {"the_level_lies": {"in the gap's upper half": "HSE06, DD-r²SCAN, HISS and r²SCAN"}, "the_lower_barrier_on_the_curves_is": {"the electron's": "HSE06, DD-r²SCAN, HISS and r²SCAN"}, "the_electron's_capture_is": {"not inverted": "HSE06, DD-r²SCAN, HISS and r²SCAN"}, "the_hole's_capture_is": {"inverted": "HSE06, DD-r²SCAN, HISS and r²SCAN"}, "range_of_λ_among_the_hybrids_as_percent_of_its_mean": 11}, "atoms_in_HSE06": {"orbital_that_takes_the_carrier": "By Löwdin's projections at x = 0.5 and one k-point, which can make like atoms differ, it has 55% on Ta1 (mostly d), 13% on Hf1 (mostly d) and 6% on Zr2 (mostly d), and 2% on the half of the atoms that is furthest from the defect.", "bonds_and_near_distances_that_change_most_Å_from_-1_to_-2": ["Hf1–H1 2.443 → 2.152", "O9–Ta1 2.751 → 3.012", "O2–Hf2 3.194 → 2.937", "Hf1–O11 2.136 → 2.338", "Hf1–O10 2.257 → 2.365", "O4–Ta1 2.116 → 2.209"], "columns": "atom | place at x = 0, in Å from the defect's middle | move to x = 1, in Å | moments at x = 0 and 1, in μB | Bader charges likewise", "nearest_atoms": ["Ta1 | -0.89 0.10 -0.20 | 0.04 -0.18 0.07 | 0.70 0.00 | 2.55 2.23", "H1 | 0.89 -0.10 0.20 | 0.04 -0.15 0.07 | 0.01 0.00 | -0.49 -0.52", "O1 | -2.06 -1.36 -0.94 | -0.07 0.08 -0.12 | 0.02 0.00 | -1.36 -1.36", "Zr1 | 1.13 0.25 2.18 | 0.01 0.03 0.06 | 0.01 0.00 | 2.68 2.67", "O2 | -0.74 -0.67 1.70 | -0.06 0.18 0.20 | 0.04 0.00 | -1.34 -1.35", "O3 | 0.34 -1.11 -1.56 | -0.02 0.01 -0.06 | 0.03 0.00 | -1.37 -1.35", "O4 | -0.10 1.49 -1.57 | -0.02 -0.06 0.01 | 0.03 0.00 | -1.39 -1.39", "O5 | 0.02 1.73 0.98 | 0.03 -0.04 -0.02 | 0.01 0.00 | -1.36 -1.36", "O6 | -2.53 1.17 0.86 | -0.02 -0.01 -0.03 | 0.01 0.00 | -1.37 -1.37", "O7 | 1.98 -1.52 1.54 | -0.06 -0.03 0.14 | 0.00 0.00 | -1.37 -1.37", "O8 | 2.74 1.27 0.92 | 0.00 -0.01 0.00 | 0.00 0.00 | -1.39 -1.39", "Hf1 | 1.43 -2.42 -0.33 | -0.14 0.11 0.10 | 0.04 0.00 | 2.76 2.59", "O9 | -2.83 1.32 -1.70 | -0.07 0.08 -0.04 | 0.01 0.00 | -1.35 -1.34", "Zr2 | -1.54 -2.48 2.25 | 0.09 0.04 -0.06 | 0.01 0.00 | 2.73 2.64", "O10 | 2.70 -3.82 0.89 | 0.01 0.01 0.02 | 0.00 0.00 | -1.39 -1.38", "O11 | 2.47 -3.77 -1.62 | 0.00 -0.01 0.00 | 0.00 0.00 | -1.39 -1.39", "Hf2 | -1.16 0.24 4.73 | 0.01 0.01 -0.02 | 0.00 0.00 | 2.78 2.77"]}, "curves_in_HSE06": {"columns": "x | Q in u½Å | the cell's energy in eV above its own minimum, of Ta_Hf–H_i(-1) | of Ta_Hf–H_i(-2). Brackets mark a point that the curve leaves out, as one charge's electrons are changing their state there or before it, and a dash one that wasn't obtained.", "points": ["-1.44 | -6.77 | 2.637 | –", "-1.11 | -5.23 | 1.446 | –", "-0.76 | -3.57 | 0.623 | (1.656)", "-0.38 | -1.80 | 0.149 | (1.141)", "0.00 | 0.00 | 0.000 | 0.767", "0.25 | 1.18 | 0.061 | 0.509", "0.50 | 2.35 | 0.241 | 0.259", "0.75 | 3.53 | 0.545 | 0.073", "1.00 | 4.71 | 0.993 | 0.000", "1.36 | 6.38 | 1.932 | 0.183", "1.63 | 7.69 | 2.957 | 0.626", "1.92 | 9.04 | 4.338 | 1.423", "2.21 | 10.39 | 6.090 | 2.624"]}, "host_crystal": {"primitive_cell_Å": ["0.0000 5.0511 0.0000", "-0.0077 0.0000 5.0781", "5.2654 0.0000 -0.0080"], "supercell_matrix": [[-2, 1, -1], [1, -2, -1], [-1, -2, 1]], "nearest_image_Å": 12.5, "means_over_directions_in_r²SCAN": {"optical_permittivity": 4.88, "static_permittivity": 23.6, "mean_longitudinal_optical_phonon_meV": 83}, "masses_of_one_band_and_valley_in_HSE06": {"electron": {"density_of_states": 1.8, "harmonic_mean": 1.8}, "hole": {"density_of_states": 2.5, "harmonic_mean": 1.7}}}, "notes_on_the_results": {"notes_with_values_in_HSE06_unless_they_name_another_method": ["This Ta_Hf–H_i(-2) lies 0.24 eV above the lowest that was found at that charge, and so is metastable. The level between the two charges' lowest states is at 4.92 eV from the valence band's edge.", "At the other charge's structure Ta_Hf–H_i(-2) has a lower electronic state than the one whose values are given: by 0.19 eV in HSE06 (net spin 2 μB), 0.27 eV in DD-r²SCAN (net spin 2 μB) and 0.31 eV in HISS (net spin 2 μB)."]}, "run_times": ["HSE06 relaxation and search for lower electronic states in our DFT code, 4 runs (145 atoms): 42 to 68 s each on one H100.", "HSE06 in our DFT code: both charges' relaxations, the points of both curves, and the searches for lower electronic states (145 atoms): 264 s on one H100.", "HSE06 relaxation of the perfect supercell, and band edges in the primitive cell, in our DFT code (144 atoms): 24 s on one H200.", "HSE06 electron–phonon couplings with the band edges in our DFT code (145 atoms): 77 s on one H100.", "DD-r²SCAN in our DFT code: both charges' relaxations, the points of both curves, and the searches for lower electronic states (145 atoms): 429 s on one H100.", "DD-r²SCAN relaxation of the perfect supercell, and band edges in the primitive cell, in our DFT code (144 atoms): 24 s on one H200.", "HISS in our DFT code: both charges' relaxations, the points of both curves, and the searches for lower electronic states (145 atoms): 371 s on one H100.", "HISS relaxation of the perfect supercell, and band edges in the primitive cell, in our DFT code (144 atoms): 34 s on one H200.", "r²SCAN in our DFT code: both charges' relaxations, the points of both curves, and the searches for lower electronic states (145 atoms): 1,226 s on 32 vCPUs (Intel Xeon 6975P-C).", "r²SCAN relaxation of the perfect supercell, and band edges in the primitive cell, in our DFT code (144 atoms): 17 s on 32 vCPUs (AMD EPYC)."]}